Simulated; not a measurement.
{"material": "Ni₃Sn with Au on 4 of 18 Ni sites and In on 2 of 6 Sn sites", "family": "alloyed compounds of solder joints and wire bonds", "design": {"compound": "Ni3Sn", "pad_additive": "Au", "pad_percent": 20, "solder_additive": "In", "solder_percent": 40}, "formula": "Ni7Au2Sn2In", "started_from": "a measured structure of the plain compound (Lyubimtsev et al., Journal of Alloys and Compounds 340, 167, 2002; Crystallography Open Database 1534846)", "space_group_of_that_start": "P6_3/mmc", "method": "r²SCAN, at 0 K, with the cell and atoms relaxed and without spin–orbit coupling. Most runs of bands are", "check_against_measurements": {"summary": "For plain compounds the change of volume passed its check against diffraction, where differences between two missed by 1.6 percentage points (root mean square, 106 crystals), or 2.1 for those of Fe and Co (19). So did an additive's effect on it in alloys without Fe or Co, missing by 0.8 in 10 series. The heat was compared with calorimetry on 52 crystals, and on 11 additions, whose effects it missed by 3.7 kJ for each mole of atoms, against a bar of 2.5, and the energy above rivals is unchecked.", "properties": {"change of volume": {"bar": "missed, with an error in an additive's effect of 1.01 percentage points in alloys with Fe or Co, the only ones that missed, against a bar of 1 and 1.7 for predicting no change", "least_change_taken_as_resolved": "2.2 percentage points"}, "heat of reaction": {"bar": "missed, with an error in a change of 11 kJ for each mole of atoms, against a bar of 8 and 27 for predicting no change", "least_change_taken_as_resolved": "11.1 kJ/mol of atoms"}}}, "warnings": "The compound is in the lowest of the ordered structures that were tried, which isn't always the one that is known, and it may form only when hot or under pressure. Most measured compounds of Cu, Ni, Fe and Co give out more heat than is calculated, so a positive heat needn't mean that one doesn't form. The rivals are the elements and a list of binary compounds, calculated in the same way, with no solid solutions or ternary compounds. Phonons aren't tested.", "volume_change_on_forming_from_the_solid_elements_percent": -12.67, "heat_of_formation_kJ_per_mole_of_atoms": -8.51, "energy_above_its_rivals_kJ_per_mole_of_atoms": 6.64, "rivals_lowest_mixture_by_shares_of_the_atoms": {"Ni": 0.333, "Au3In2": 0.083, "Au7In3": 0.167, "Ni3Sn2": 0.417}, "largest_move_of_an_atom_on_relaxing_angstrom": 0.19, "largest_strain_of_the_cells_shape_percent": 2.9, "passes_the_test_of_stability": false, "test_of_stability": "On relaxing, no atom moves by over 0.6 Å and the cell's shape strains by at most 12%. The crystal also lies at most 5 kJ for each mole of atoms above its rivals, or, if the compound without additives already lies above its own rivals, at most 5 kJ more than that.", "volume_cubic_angstrom_per_atom": 13.833, "density_g_per_cm3": 11.574, "structure_before_relaxing": {"cell_angstrom": [[6.9517, 0.0, 0.0], [0.6063, 6.9253, 0.0], [0.6063, 0.5556, 6.9029]], "symbols": ["Au", "Au", "Ni", "Ni", "Ni", "Ni", "In", "In", "Au", "Ni", "Ni", "Ni", "Ni", "Ni", "Sn", "Sn", "Ni", "Au", "Ni", "Ni", "Ni", "Ni", "Sn", "Sn"], "fractional_positions": [[0.0892, 0.25, 0.4108], [0.9108, 0.75, 0.5892], [0.25587, 0.57747, 0.41667], [0.74413, 0.42253, 0.58333], [0.91667, 0.07747, 0.75587], [0.08333, 0.92253, 0.24413], [0.25, 0.91667, 0.58333], [0.75, 0.08333, 0.41667], [0.75587, 0.91667, 0.07747], [0.57747, 0.41667, 0.25587], [0.92253, 0.24413, 0.08333], [0.4108, 0.0892, 0.25], [0.58333, 0.74413, 0.42253], [0.75, 0.5892, 0.9108], [0.91667, 0.58333, 0.25], [0.41667, 0.75, 0.08333], [0.42253, 0.58333, 0.74413], [0.24413, 0.08333, 0.92253], [0.5892, 0.9108, 0.75], [0.07747, 0.75587, 0.91667], [0.25, 0.4108, 0.0892], [0.41667, 0.25587, 0.57747], [0.58333, 0.25, 0.91667], [0.08333, 0.41667, 0.75]]}, "structure_after_relaxing": {"cell_angstrom": [[6.9033, -0.0523, 0.1395], [0.5503, 7.0499, -0.0466], [0.7364, 0.5027, 6.8284]], "symbols": ["Au", "Au", "Ni", "Ni", "Ni", "Ni", "In", "In", "Au", "Ni", "Ni", "Ni", "Ni", "Ni", "Sn", "Sn", "Ni", "Au", "Ni", "Ni", "Ni", "Ni", "Sn", "Sn"], "fractional_positions": [[0.09932, 0.23921, 0.39935], [0.90068, 0.76079, 0.60065], [0.2591, 0.57226, 0.42316], [0.7409, 0.42774, 0.57684], [0.91167, 0.10242, 0.74311], [0.08833, 0.89758, 0.25689], [0.27178, 0.90762, 0.57445], [0.72822, 0.09238, 0.42555], [0.77204, 0.92024, 0.06775], [0.57234, 0.41589, 0.25857], [0.90233, 0.26158, 0.08155], [0.42661, 0.08624, 0.23676], [0.58641, 0.73045, 0.41862], [0.74106, 0.58321, 0.91961], [0.91801, 0.57548, 0.24202], [0.41488, 0.73385, 0.09423], [0.42766, 0.58411, 0.74143], [0.22796, 0.07976, 0.93225], [0.57339, 0.91376, 0.76324], [0.09767, 0.73842, 0.91845], [0.25894, 0.41679, 0.08039], [0.41359, 0.26955, 0.58138], [0.58512, 0.26615, 0.90577], [0.08199, 0.42452, 0.75798]]}, "unchecked_band_gap_on_the_k_mesh_eV_negative_for_an_overlap": {"r²SCAN": -0.37, "HSE06 (r²SCAN's plus their difference on a coarser mesh)": -0.61}, "additives_sites": "One ordered arrangement, the lowest that the learned potential PET-MAD found on relaxing candidates. It also gave the starting volume.", "run_times": ["search of arrangements with the learned potential PET-MAD (24 atoms): 177 s on 16 vCPUs (AMD EPYC).", "r²SCAN relaxation of the cell (24 atoms): 1,194 s on 16 vCPUs (AMD EPYC).", "r²SCAN relaxation of the cell (24 atoms): 299 s on 60 vCPUs (AMD EPYC).", "r²SCAN bands in the DFT code (24 atoms): 60 s on 60 vCPUs (AMD EPYC).", "r²SCAN bands in the DFT code (24 atoms): 12 s on 16 vCPUs (AMD EPYC).", "HSE06 bands in the DFT code (24 atoms): 726 s on 16 vCPUs (AMD EPYC)."]}